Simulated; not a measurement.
{"formula": "Hf4V3Mn5", "space_group": "Amm2", "property": "magnetic moments under pressure", "method": {"name": "r²SCAN, from cells of slightly less and more volume with the shape and atoms relaxed, at 0 K", "program": "dft", "known_error": "In our tests of r²SCAN on three strongly magnetic metals, the net moment's fall with pressure was within 12% of the measured one in two of them, but three times too small in YFe₂, and in 29 crystals whose d ln m/d ln V was 1 or more, another meta-GGA found no magnetic order in half, and typically differed by a factor of two in the rest."}, "notes": ["r²SCAN can give V, Cr or Mn moments that are too large, or that the real metal lacks, and may then make it far too soft. In one test, on ten metals in which a third or more of the atoms were of those elements and had at least 1 μB, three bulk moduli were 24 to 43% below the measured ones, and the rest within 18%.", "The values leave out spin–orbit coupling.", "The remaining notes are on the crystal's structure and ground state.", "r²SCAN can give a metal moments that are too large, or that the real one lacks, and can choose the wrong order."], "values": {"log_moment_slope_with_log_volume": 2.21, "hydrostatic_bulk_modulus_GPa": 109}, "structure": {"cell": {"a": 8.017, "b": 5.268, "c": 8.933}, "sites": [["Hf", "4c", 0.1924, 0, 0], ["Hf", "4c", 0.3152, 0, 0.3328], ["V", "2a", 0, 0, 0.4963], ["V", "4c", 0.2579, 0, 0.6684], ["Mn", "2b", 0.5, 0, 0.8376], ["Mn", "4d", 0, 0.2466, 0.2516], ["Mn", "4e", 0.5, 0.2441, 0.0817]], "relaxed_in": "r²SCAN", "starting_structure": "a guess, made by putting other elements into another crystal's structure, and relaxing or resizing it with learned potentials"}, "ground_state": {"method": "r²SCAN", "program": "dft", "energy_above_hull_meV_per_atom": 15, "magnetic_order": "ferrimagnetic"}, "notes_on_the_results": {"notes": ["With 2% less and more volume (steps of 0.02 in ln V), and the shape and atoms relaxed, in the same magnetic order, the pressure changes by +2.34 and −2.04 GPa, which is a bulk modulus of 109 GPa. Each 1% of volume changes a by 0.35%, b by 0.32% and c by 0.33%.", "The integral of the spin density's size, which is 1.82 μB per atom, changes by −4.34% when squeezed and by +4.49% when stretched, so d ln m/d ln V is 2.21. The net moment changes by −0.110 and +0.144 μB per formula unit."]}, "run_times": {"this_property": ["r²SCAN relaxation in a fixed cell, 8 runs (12 atoms, 480 k-points, spin-polarised): from 1.8 min (2 steps) to 3.2 min (3 steps) on 16 vCPUs (Intel Xeon), summing to 19 min."]}}